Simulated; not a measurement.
{"formula": "Sn2SeS3", "space_group": "Cm", "property": "infrared spectrum", "method": {"name": "r²SCAN+rVV10, from the harmonic vibrations at Γ and the Born charges, with the response to a field in r²SCAN", "program": "dft", "known_error": "In our tests of r²SCAN on 200 measured infrared and Raman lines of 41 crystals, half of the frequencies were within 1.6% and nine in ten within 7%, soft ones worst, but no intensity was compared with a measurement."}, "notes": ["By symmetry, the optical modes are 10A′ + 5A″, seen in both Raman and infrared spectra.", "Only a few kinds of bond are examined in naming a mode's motion, so it may also stretch others.", "The lines are at their harmonic, transverse frequencies. Stability away from Γ wasn't calculated. Intensities are areas, averaged over directions and for a mole of the formula as it's written. A relative one has the largest as 100. Brackets give the direction of the field that is absorbed. Only the main shares of the kinetic energy are given.", "The values leave out spin–orbit coupling.", "The remaining notes are on the crystal's structure and ground state.", "The gap in r²SCAN+rVV10 is typically 20 to 30% too narrow, by our tests."], "caution": "The crystal's structure or ground state is in some doubt; see the notes after the results.", "values": {"infrared_active_lines": 15, "strongest_line_cm-1": 201, "its_intensity_km_per_mol": 881, "total_intensity_km_per_mol": 2233, "highest_polar_longitudinal_frequency_cm-1": 343, "lines": [{"frequency_cm-1": 71, "symmetry": "A′ (⊥ b)", "relative_intensity": 0, "raman_active": true, "kinetic_energy": "Sn 79%"}, {"frequency_cm-1": 90, "symmetry": "A″ (∥ b)", "relative_intensity": 0, "raman_active": true, "kinetic_energy": "Sn 76%"}, {"frequency_cm-1": 148, "symmetry": "A″ (∥ b)", "relative_intensity": 13, "raman_active": true, "kinetic_energy": "Se 65%, Sn 27%", "motion": "stretches Sn–Se"}, {"frequency_cm-1": 157, "symmetry": "A′ (⊥ b)", "relative_intensity": 22, "raman_active": true, "kinetic_energy": "Se 65%, Sn 24%", "motion": "stretches Sn–Se"}, {"frequency_cm-1": 158, "symmetry": "A′ (⊥ b)", "relative_intensity": 0, "raman_active": true, "kinetic_energy": "Sn 58%, Se 26%, S 16%"}, {"frequency_cm-1": 197, "symmetry": "A″ (∥ b)", "relative_intensity": 0, "raman_active": true, "kinetic_energy": "S 99%", "motion": "stretches Sn–S"}, {"frequency_cm-1": 201, "symmetry": "A″ (∥ b)", "relative_intensity": 100, "raman_active": true, "kinetic_energy": "S 73%, Sn 27%", "motion": "stretches Sn–S"}, {"frequency_cm-1": 201, "symmetry": "A′ (⊥ b)", "relative_intensity": 80, "raman_active": true, "kinetic_energy": "S 79%, Sn 21%", "motion": "stretches Sn–S"}, {"frequency_cm-1": 213, "symmetry": "A′ (⊥ b)", "relative_intensity": 2, "raman_active": true, "kinetic_energy": "Se 43%, S 30%, Sn 27%", "motion": "stretches Sn–Se"}, {"frequency_cm-1": 232, "symmetry": "A″ (∥ b)", "relative_intensity": 4, "raman_active": true, "kinetic_energy": "S 86%", "motion": "stretches Sn–S"}, {"frequency_cm-1": 259, "symmetry": "A′ (⊥ b)", "relative_intensity": 13, "raman_active": true, "kinetic_energy": "S 70%, Sn 20%", "motion": "stretches Sn–S"}, {"frequency_cm-1": 273, "symmetry": "A′ (⊥ b)", "relative_intensity": 0, "raman_active": true, "kinetic_energy": "S 89%", "motion": "stretches Sn–S"}, {"frequency_cm-1": 294, "symmetry": "A′ (⊥ b)", "relative_intensity": 3, "raman_active": true, "kinetic_energy": "S 89%", "motion": "stretches Sn–S"}, {"frequency_cm-1": 310, "symmetry": "A′ (⊥ b)", "relative_intensity": 0, "raman_active": true, "kinetic_energy": "S 92%", "motion": "stretches Sn–S"}, {"frequency_cm-1": 331, "symmetry": "A′ (⊥ b)", "relative_intensity": 16, "raman_active": true, "kinetic_energy": "S 67%, Sn 32%", "motion": "stretches Sn–S"}]}, "structure": {"cell": {"a": 13.688, "b": 3.704, "c": 6.407, "beta": 117.83}, "sites": [["Sn", "2a", 0, 0, 0], ["Sn", "2a", 0.5004, 0, 0.4974], ["Se", "2a", 0.1332, 0, 0.7982], ["S", "2a", 0.3799, 0, 0.711], ["S", "2a", 0.6196, 0, 0.2848], ["S", "2a", 0.8798, 0, 0.2128]], "relaxed_in": "r²SCAN+rVV10", "starting_structure": "a calculated one from the Open Quantum Materials Database"}, "ground_state": {"method": "r²SCAN+rVV10", "program": "dft", "energy_above_hull_meV_per_atom": 7, "magnetic_order": "none"}, "notes_on_the_results": {"notes": ["The Born charges, as means over directions and each element's atoms, are 3.89 for Sn, −1.77 for Se and −2.00 for S. A line's dipole needn't follow from the mean Born charges, since their principal values run from 1.74 to 4.95 for Sn, from −2.37 to −0.73 for Se and from −2.67 to −0.91 for S.", "The remaining notes are on the crystal's structure and ground state.", "The crystal's relaxation moved far from the starting structure."]}, "run_times": {"this_property": ["r²SCAN+rVV10 finite-difference Γ-point phonons with their ground state (6 atoms, 120 k-points): 46 s on 16 vCPUs (AMD EPYC).", "r²SCAN DFPT permittivity and Born charges with their ground state (6 atoms, 120 k-points, 847-point k-mesh for the density and further k-points of its own for the field's response): 47 s on 16 vCPUs (AMD EPYC).", "Together these used 25 vCPU-minutes."]}}